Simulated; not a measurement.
{"formula": "NbO2F", "space_group": "P2_12_12_1", "property": "electric field gradients and quadrupole couplings", "method": {"name": "r²SCAN", "program": "dft", "known_error": "In our tests on 74 crystals, 83 quadrupole couplings of various elements lay typically 10% from the measured ones, and within 25% four times in five, though small ones can be far off."}, "notes": ["The gradients are for atoms at rest. Vzz is the tensor's principal value of largest size. A coupling is the size of eQVzz/h, for the isotope's tabulated quadrupole moment Q (Stone, IAEA, INDC(NDS)-0833, 2021). A site's number counts its element's sites in the structure's order.", "The remaining notes are on the crystal's structure and ground state.", "In a wide-gap oxide of Ti, V, Nb, Ta, Mo or W, the gap in r²SCAN is typically 0 to 15% below the measured edge of absorption, by our tests."], "caution": "Some of these results are doubtful; see the notes after them.", "values": {"sites": {"Nb": {"Vzz_1e21_V_per_m2": -7.05, "asymmetry": 0.09, "Vzz_axis": "at 54° to its shortest bond (to O)", "isotope": "93Nb", "quadrupole_coupling_size_MHz": 54.6, "highest_NQR_line_MHz": 9.09}, "O1": {"Vzz_1e21_V_per_m2": -2.22, "asymmetry": 0.69, "isotope": "17O", "quadrupole_coupling_size_MHz": 1.38, "highest_NQR_line_MHz": 0.383}, "O2": {"Vzz_1e21_V_per_m2": -1.97, "asymmetry": 0.92, "isotope": "17O", "quadrupole_coupling_size_MHz": 1.22, "highest_NQR_line_MHz": 0.327}, "F": {"Vzz_1e21_V_per_m2": 8.62, "asymmetry": 0.41}}}, "structure": {"cell": {"a": 4.715, "b": 4.987, "c": 8.806}, "sites": [["Nb", "4a", 0.2104, 0.2658, 0.1528], ["O", "4a", -0.0058, 0.5668, 0.1851], ["O", "4a", 0.0021, 0.6192, 0.5021], ["F", "4a", 0.0021, 0.051, 0.6903]], "relaxed_in": "r²SCAN", "starting_structure": "a calculated one from the Alexandria database"}, "ground_state": {"method": "r²SCAN", "program": "dft", "energy_above_hull_meV_per_atom": 47, "magnetic_order": "none"}, "notes_on_the_results": {"notes": ["Among the atoms of Nb, Vzz lies along 4 different directions.", "By Löwdin's projections, Nb's d orbitals hold 2.91 electrons, and dxy + dx²−y² − (dxz + dyz)/2 − dz² is −0.05, with z along the axis of Vzz. These counts move charge from anions to cations, so they compare only between sites with like neighbours, and to about 0.03 electron. A positive imbalance makes Vzz more positive, but uneven p orbitals, which aren't counted, often outweigh it.", "Where the asymmetry is near 1, Vzz's sign and axis say little.", "The remaining notes are on the crystal's structure and ground state.", "The crystal's relaxation moved far from the starting structure.", "The crystal lies 47 meV per atom above another structure of this formula, one from our own calculations in space group P3_121."]}, "run_times": {"this_property": ["r²SCAN single point with electric field gradients (16 atoms, 180 k-points): 39 s on 4 vCPUs (Intel Xeon).", "r²SCAN single point (16 atoms, 180 k-points): 50 s on 4 vCPUs (Intel Xeon).", "Together these used 5.9 vCPU-minutes."]}}